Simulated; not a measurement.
{"formula": "Ta5Mo2", "space_group": "C2/m", "property": "orbital make-up of the electronic states", "method": {"name": "r²SCAN, with Löwdin's projections of the states", "program": "our DFT code", "known_error": "In our tests on 61 crystals, our DFT code and VASP agreed within 0.05 eV on a centre and 1 point on a share nine times in ten, but another choice of orbitals often changes a share by 10 to 60% of itself, and typically moves a centre by 0.1 eV, or by 0.3 for an early metal's d and 0.7 for a metal's p."}, "notes": ["Our DFT code projects the states on free atoms' orbitals, made orthogonal by Löwdin's method, and our own script averages over energy, so counts and shares are approximate.", "A shell's centre is the mean energy of the middle 80% of its filled states, over all its element's atoms, and its marks are the means around their 10% and 90% points. Its count includes its share of the bonds, so a formally empty shell has one too.", "Energies are from the Fermi level, and states are counted down to −17 eV. A shell may have gaps between its marks, so its centre is a mean and needn't be a level. Weight in a distant band can pull a mark far out, and the centre too.", "Densities of states are of both spins, and are converged to about 5%, except beside narrow peaks and in dips. Those at the Fermi level are averaged over about 0.1 eV, so beside a steep edge they take in its tail.", "The rest of the states lies in shells that aren't named, such as most elements' outer s, or in no orbital, as between the atoms. Most metals' empty p shells aren't projected on, so their neighbours' counts and shares take in part of that weight.", "These states are calculated without spin–orbit coupling, which would split Ta 5d."], "values": {"filled_shells": {"Ta 5d": {"electrons_per_atom": 3.9, "centre_eV": -1.96, "lower_mark_eV": -4.0, "upper_mark_eV": -0.4}, "Mo 4d": {"electrons_per_atom": 5.4, "centre_eV": -1.99, "lower_mark_eV": -3.9, "upper_mark_eV": -0.6}}, "states_at_the_fermi_level_per_eV_per_atom": 0.8, "mean_states_per_eV_per_atom_in_ranges_from_the_fermi_level": {"−1.5 to 0 eV": 1.27, "−0.3 to 0 eV": 0.92, "0 to 0.3 eV": 0.75, "0 to 1.5 eV": 0.47}, "shares_at_the_fermi_level_percent": {"Ta 5d": 65, "Mo 4d": 18, "the rest": 17}, "states_at_the_fermi_level_per_eV_per_atom_of_its_element": {"Ta 5d": 0.73, "Mo 4d": 0.51}}, "structure": {"cell": {"a": 10.327, "b": 3.24, "c": 7.311, "beta": 98.87}, "sites": [["Ta", "2a", 0, 0, 0], ["Ta", "4i", 0.1358, 0, 0.4326], ["Ta", "4i", 0.2756, 0, 0.8487], ["Mo", "4i", 0.4295, 0, 0.2822]], "relaxed_in": "r²SCAN", "starting_structure": "a calculated one from the Alexandria database"}, "ground_state": {"method": "r²SCAN", "program": "our DFT code", "energy_above_hull_meV_per_atom": 0, "magnetic_order": "none"}, "notes_on_the_results": {"notes": ["Within 1.5 eV of the Fermi level the density of states, per eV and atom and averaged over about 0.1 eV, is highest (1.50) at −0.85 eV. It stays above half of that from −2.18 to +0.18 eV. Within 1.5 eV of the Fermi level it is lowest (0.33) at +1.35 eV."]}, "run_times": {"this_property": ["Our DFT code, r²SCAN single point with density of states (7 atoms, 720 k-points, 3,969-point k-mesh for the density of states): 32 s on 16 vCPUs (AMD EPYC)."]}}